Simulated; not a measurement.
{"formula": "CuAsO4", "space_group": "C2/m", "property": "point defect", "of": {"defect": "Cu on As's site"}, "method": {"name": "r²SCAN+rVV10 supercell at one k-point, searched from several starting structures in PBEsol, corrected for its size, and set against HSE06's band edges", "program": "VASP 6.6.1, with our DFT code for the band edges and the permittivity, and pydefect 0.10.1 for the correction"}, "notes": ["Charges from 0 to −4 were calculated, in a supercell of 72 atoms whose images lie 9.6 Å apart. There, at one mean-value k-point, away from Γ, VASP relaxed 15 defect structures with PBEsol, and then, with r²SCAN+rVV10, the best at each charge that the defect held. A relaxation stops, often at its first step in the second functional, once it is predicted to gain under 4 meV more in the first or 8 meV in the second, and that gain is counted. One that runs out of steps may have up to 50 meV left. The size correction (after Kumagai and Oba) uses a static permittivity of 4.5 to 18.0 by axis.", "Each charge's spin was chosen at a k-point that splits degenerate levels, and in PBEsol unless another came close there, so a higher one may be the true one. Only the nearest neighbours are listed, so longer bonds may be left out.", "The remaining notes are on the crystal's structure and ground state.", "In our tests on oxides and fluorides of Cu or Ag that is beyond divalent, the gap in r²SCAN+rVV10 was typically 45 to 65% narrower than HSE06's, which may itself be too wide."], "caution": "Some of these results are doubtful; see the notes after them.", "structure": {"cell": {"a": 9.242, "b": 2.711, "c": 5.917, "beta": 122.2}, "sites": [["Cu", "2a", 0, 0, 0], ["As", "2d", 0, 0.5, 0.5], ["O", "4i", 0.1514, 0, 0.586], ["O", "4i", 0.4394, 0, 0.1384]], "relaxed_in": "r²SCAN+rVV10", "starting_structure": "a calculated one from the Alexandria database"}, "values": {"host_band_gap_eV": 2.15, "stable_charges": null, "transition_levels": [{"charges": "0/-1", "above_valence_band_eV": null, "below_conduction_band_eV": null}], "formation_energy_with_fermi_level_at_valence_band_top_eV": {"0": null, "-1": 3.21}, "formation_energy_with_fermi_level_in_mid_gap_eV": null, "growth_for_these_energies": {"chemical_potentials_from_elements_at_0_K_eV": {"Cu": -1.76, "As": -4.64}, "in_equilibrium_with": ["the phases into which the crystal would decompose, in its place", "solid CuAs₂O₆ from Alexandria", "solid Cu₃(AsO₄)₂ from the Materials Project"]}, "unpaired_electrons": {"0": 0, "-1": 1}}, "ground_state": {"method": "r²SCAN+rVV10", "program": "our DFT code", "energy_above_hull_meV_per_atom": 95, "magnetic_order": "none"}, "notes_on_the_results": {"notes": ["Aligned by the mean electrostatic potential, HSE06's valence-band top lies 0.98 eV below r²SCAN+rVV10's, and its conduction-band bottom 0.45 eV above r²SCAN+rVV10's, whose gap is 0.72 eV with the supercell's settings. Unless it is said below, a deep level stays put while those edges move, so its depth changes by that edge's shift.", "At a charge of −2, it has 6 O at 1.87 to 1.96 Å, where As had 6 O at 1.82 to 1.90 Å. At a charge of −1, with one unpaired electron and 65% of the atoms' spin on one Cu and two O, it has 6 O at 1.86 to 1.96 Å, where As had 6 O at 1.82 to 1.90 Å. At a charge of 0, it has 6 O at 1.86 to 1.93 Å, where As had 6 O at 1.82 to 1.90 Å.", "By these energies the crystal can't form from O₂ at 1000 K and 1 bar (−1.10 eV for O), so, of the growths that its competing phases allow, the one that needs the least of that gas is taken, whether or not it is the best. These energies put the crystal 90 meV per atom above its competing phases of other formulas, so it is taken as level with them, which narrows the chemical potentials' range or fixes them.", "The following capture's numbers are only for information, and aren't settled, since the energy of one of its two charges isn't. At a charge of −1 the defect can capture a hole from the valence-band top, which frees 1.21 eV. The atoms then move, by 1.1 amu^½ Å in mass-weighted distance, and give 0.17 eV to phonons, so the emission peaks at 1.04 eV. Of that relaxation, 0.10 eV is the correction for the cell's size, mostly for the ions' polarisation beyond it. The motion and its forces are only those within the cell. They relax too little within the cell for the phonons' energy to be told from noise, but by a classical estimate the band is 0.22 eV wide at half its height at 300 K. As it came, that energy is 49 meV, for a Huang–Rhys factor of 3.5, which is only for information. The two states' parabolas cross 1.5 eV up, which is the classical barrier to capture without light. Any error in HSE06's gap passes into these energies. This isn't the light of a transition within Cu's own d or f shells, which wasn't calculated. With so little relaxation the barrier can't be told from noise either. In our tests in GaN, this method's emission peaks were 0.15 to 0.9 eV too low.", "Where Cu has a partly filled d or f shell, its levels are less sure, since r²SCAN misplaces such a shell. No run was made at a positive charge, since the search stops where PBEsol shows no level of the defect's own for more holes, so such a state isn't ruled out. Not every starting structure settled in the search for a distortion that traps a hole at a charge of −2, so a lower state at a charge of −1 may have been missed.", "This method gives each carrier all of its band edge's move from r²SCAN to HSE06, or none of it, though a carrier may really take a part. Carriers that several atoms near the defect share are given none, which may leave the calculated state too low at a charge of 0. So the energy at a charge of 0 turns on that, and isn't settled. That leaves the list of stable charges and the level (0/−1) unsettled.", "At a charge of −2, but for the move of the conduction-band bottom to HSE06's, electrons are bound hardly more deeply than in the perfect crystal, if at all, and may lie on the host. So that charge isn't counted. Whether a charge more negative than −1 is stable isn't known, since that turns on an energy that this method can't give.", "These numbers aren't settled, and are only for information. The charges that came out stable are 0, −1 and −2. With the Fermi level at the valence-band top, the formation energy came out at 1.99 eV at a charge of 0 and 5.31 eV at −2. Counted from the valence-band top, the runs put the level (0/−1) at 1.21 eV and the level (−1/−2) at 2.11 eV. In mid-gap the formation energy came out at 1.99 eV.", "No growth is in equilibrium with so unstable a crystal. Its own atoms' chemical potentials are on average 0.09 eV higher than those that are used, and one element's may be many times that, which would shift the formation energies, but not the levels.", "The remaining notes are on the crystal's structure and ground state.", "Another structure of this formula, one built by analogy with a form of AuAsO₄, in space group C2/c, lies 16 meV per atom below the crystal."], "on_the_method": {"known_error": "This sort of defect wasn't checked systematically, but donors' levels deeper than 0.1 eV were 0.4 eV from measured ones on average, and anion vacancies' 0.6 eV; formation energies were 0.5 eV off for Schottky and Frenkel pairs, nearly all in halides, and a like calculation of neutral oxygen vacancies was 0.8 eV off."}}, "run_times": {"this_property": ["Our DFT code, r²SCAN single point, 2 runs (6 atoms): 6 s (144 k-points) and 8 s (675 k-points) on 4 vCPUs (AMD EPYC).", "Our DFT code, r²SCAN single point with band energies, 3 runs (6 atoms, 400 k-points): from 7 s (bands at 33 k-points) to 16 s (bands at 498 k-points) on 4 vCPUs (AMD EPYC), summing to 31 s.", "Our DFT code, HSE06 single point with band energies (6 atoms, 240 k-points, bands at 5 k-points): 69 s on 16 vCPUs (AMD EPYC).", "Our DFT code, r²SCAN single point with band energies (6 atoms, 288 k-points, bands at 4 k-points): 8 s on 4 vCPUs (AMD EPYC).", "Our DFT code, r²SCAN DFPT Γ-point phonons, permittivity and Born charges with their ground state (6 atoms, 400 k-points, further k-points of its own for the field's response): 18 s on 16 vCPUs (AMD EPYC).", "pydefect, finite-size charge corrections, 15 runs: 2 to 4 s each on 4 vCPUs (AMD EPYC), summing to 41 s.", "Its runs, timed or not, include those on the perfect crystal, and any on an element, but not those behind its hull of competing phases."]}}